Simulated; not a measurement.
{"formula": "VAuGa", "space_group": "P4/nmm", "property": "surface energy and work function", "of": {"face": "(1 0 1)", "termination": "Ga, with V at 0.89 Å beneath it as cut"}, "method": {"name": "r²SCAN on a slab", "program": "dft", "known_error": "In our r²SCAN tests on four faces of Fe and Ni, work functions were 0.25 to 1.0 eV too low, and Fe's mean surface energy matched measurement; other magnets' are untested."}, "notes": ["The slab was started in the crystal's magnetic order, and no other was tried at the face.", "The surface stress is rough: in our test on one face of a metal, it went from 0.8 to 1.9 N/m with the mesh and the thickness.", "The moments are sizes, for each element's outermost atoms, however deep those lie. Each is within a sphere whose radius is about 0.4 of its atom's shortest bond, so a change in that bond at the face changes the value by that alone.", "The cut parts a slightly buckled plane of atoms, and a face that ends in the whole plane can have very different values.", "The slab is bare and stoichiometric. A learned potential (PET-OMat) chose its cut and starting positions, from which r²SCAN relaxed it. A reconstruction may have been missed, and no other thickness was tried.", "The values leave out spin–orbit coupling."], "caution": "The crystal's structure or ground state is in some doubt; see the notes after the results.", "structure": {"origin_choice": 2, "cell": {"a": 3.209, "c": 9.017}, "sites": [["V", "2c", 0.25, 0.25, 0.0664], ["Au", "2c", 0.25, 0.25, 0.3876], ["Ga", "2c", 0.25, 0.25, 0.7721]], "relaxed_in": "r²SCAN", "starting_structure": "a calculated one from the Alexandria database", "slab": {"atoms": 24, "thickness_A": 12.1, "surface_cell": {"a": 3.21, "b": 9.57, "gamma": 90.0}}}, "values": {"surface_energy_J_per_m2": 1.44, "work_function_eV": 4.05, "tensile_surface_stress_averaged_over_directions_N_per_m": 1.6, "outer_atoms_move_out_from_slab_middle_A": {"Ga": -0.26}, "moment_within_spheres_of_topmost_atoms_μB": {"V": 2.14}, "their_moment_within_spheres_in_the_crystal_μB": {"V": 1.36}}, "ground_state": {"method": "r²SCAN", "program": "dft", "energy_above_hull_meV_per_atom": 40, "magnetic_order": "antiferromagnetic"}, "notes_on_the_results": {"notes": ["The cut breaks 13.0 Au–Au (3.04 to 3.21 Å), 13.0 Au–Ga (2.69 Å), 13.0 V–Ga (2.70 Å) and 13.0 V–V (2.57 to 3.21 Å) bonds per nm², for the two new faces together.", "Another cut of this face gives 1.57 J/m².", "The remaining notes are on the crystal's structure and ground state.", "Only some starts reach its moments, and DFT often gives such a metal moments that the real one lacks, so this one's may not be real.", "Against the structure on which the magnetic orders were first compared, the lowest one's relaxation strains the crystal by up to 1.2%."]}, "run_times": {"this_property": ["The learned potential PET-OMat, first guess at the structure, which DFT may not use (6 atoms): 8 s on 4 vCPUs (AMD EPYC).", "The learned potential PET-OMat, screening and relaxations of candidate slabs, 3 runs (at most 96 atoms): from 32 s (1 face) to 2.1 min (14 faces) on 16 vCPUs, summing to 3.5 min.", "r²SCAN relaxation in a fixed cell, 5 runs (spin-polarised, cell with vacuum): from 16 s (12 atoms, 144 k-points, 5 steps) to 4.5 min (48 atoms, 24 k-points, 5 steps) on 16 vCPUs (Intel Xeon), summing to 13 min.", "r²SCAN single point, 9 runs (spin-polarised): from 25 s (6 atoms, 2,244 k-points) to 3.8 min (48 atoms, 54 k-points, cell with vacuum) on 16 vCPUs, summing to 13 min.", "Together these used 8.0 vCPU-hours.", "These runs were for 5 cuts of its faces together."]}}